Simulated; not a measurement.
{"material": "amorphous SiO₂/largely crystalline HfO₂ with an oxide layer of 75% Ca and 25% Na", "family": "dipole layers between amorphous silica and largely crystalline hafnia", "design": {"dopant": "Ca", "codopant": "Na", "share": 25}, "added_cations_1e14_per_cm2": {"Ca": 5.44, "Na": 1.81}, "method": "Learned potentials made this structure. NEP89 quenched the two films, and PET-MAD relaxed them, and then, with every mass set to 25 u, melted the middle of the stack at 5000 K, held it at 3200 K for 4.5 ps, cooled it to 1400 K in 9 ps and then to 100 K, and relaxed it. r²SCAN at 500 eV (PAW, Γ point, dipole correction) then relaxed it for up to 12 steps, towards 0.12 eV/Å. Atoms tagged 0 stayed where the potentials put them, and those tagged 2 moved as one body. The undoped stacks' and crystalline oxides' values were calculated beforehand in the DFT code, with the same PAW files. A threshold shift is the vacuum step of a blank, which is the same stack with a layer of HfO₂, less this stack's.", "check_against_measurements": "This method missed its check: for six elements, differences between mean shifts were 0.32 V off, where 0.25 was allowed and predicting no change gives 0.44. That supports a large change's direction, and not its size. The other quantities are unchecked. No measured shift was compared for Ca. No measured shift was compared for Na.", "limits": "There is no silicon channel, gate metal or fixed charge, and the layer was put at the interface by hand. The potentials have no explicit long-range electrostatics. PET-MAD's energies favour large dipoles more than r²SCAN's do, so it probably exaggerates differences between layers. The slab's free faces can set its gap. The melt's height is fixed by an assumed volume for each oxide, which the added thickness mostly repeats.", "note": "This is one small glass. Its step scatters from glass to glass by 0.6 to 1.2 V, depending on the layer, so only the mean of many is a prediction. A state's shares are as the DFT code divides it among the atoms, and another division would give other shares.", "zero_of_the_shifts": "The blank only adds HfO₂ to HfO₂, which should shift nothing, yet its vacuum step lies 0.26 ± 0.05 V from that of the stack with no layer, for an unknown cause. So the zero of these shifts is unsure by about that much, and those from the blank were mostly more negative than the measured ones.", "threshold_shift_of_all_cells_V": {"mean": -1.138, "standard_error": 0.086, "cells": 128, "mean_from_the_stack_with_no_layer": -0.874}, "r2SCAN": {"vacuum_step_hafnia_less_silica_eV": 0.71, "slab_gap_eV": 3.288, "highest_filled_state_shares": {"O": 0.95, "Si": 0.0, "Hf": 0.04, "Na": 0.01, "Ca": 0.0}, "lowest_empty_state_shares": {"O": 0.67, "Si": 0.28, "Hf": 0.01, "Na": 0.01, "Ca": 0.03}, "threshold_shift_V": -2.259, "largest_force_left_eV_per_angstrom": 0.069, "dopants": {"Ca": {"effective_coordination_number": 4.26, "oxygen_bond_angstrom": 2.318, "share_of_its_oxygens_on_Si": 0.45, "share_of_its_oxygens_on_Hf": 0.6}, "Na": {"effective_coordination_number": 5.62, "oxygen_bond_angstrom": 2.323, "share_of_its_oxygens_on_Si": 0.42, "share_of_its_oxygens_on_Hf": 0.67}}, "Si_O_Si_bridges": 43, "oxygens_on_one_Si": 10, "O_O_bonds": 0}, "structure_from_the_learned_potentials": {"cell_angstrom": [10.5, 10.5, 29.0], "elements": "O O Si O O O O O O O Si O O O Si Si O O Si Si O O Si Si O O Si O Si Si O Si Si Si Si Si O Si Si O Si O Si O O O O O Si O O O O O O Si O O O O O O O Si O O Si O O O O O Hf O O Hf O O O O O Hf Hf Hf O Hf O O O O Hf O O O Hf O O Hf Hf O O O O O O O Hf O O O Hf Hf Hf O O O O O O O O Hf O O O Hf Hf Hf O Hf O Hf O O Hf O O O O Hf Hf Hf O O O O Na Na O Ca Ca O O O Ca Ca O Ca Ca", "tags": "010111010010110100001001011111000111000000000101000011110111110111111000211212212211112222212211112211211212211121122121221121121222211211221221111111111111111", "positions_angstrom": [[8.918, 8.432, 8.597], [3.305, 0.032, 12.709], [9.775, 1.052, 7.363], [7.801, 10.262, 10.404], [9.88, 8.631, 10.986], [3.523, 9.769, 10.06], [4.837, 8.443, 8.195], [1.319, 4.761, 12.326], [6.283, 1.078, 8.811], [0.777, 1.049, 6.776], [5.175, 5.566, 11.543], [5.702, 6.305, 5.767], [0.709, 0.348, 11.305], [5.018, 6.386, 10.161], [7.134, 6.383, 6.639], [0.536, 9.32, 11.888], [3.78, 4.45, 5.512], [2.109, 9.531, 5.651], [1.842, 8.138, 6.492], [5.511, 2.351, 8.165], [6.158, 6.372, 12.546], [2.535, 3.349, 7.465], [4.111, 5.93, 6.162], [8.985, 3.449, 10.625], [6.579, 3.515, 7.942], [10.174, 5.576, 14.038], [0.522, 1.412, 10.101], [5.682, 4.028, 11.523], [6.403, 7.986, 12.213], [8.495, 8.799, 10.141], [4.159, 5.885, 7.786], [8.142, 3.76, 7.665], [2.794, 3.078, 9.035], [1.54, 6.742, 18.986], [2.703, 4.294, 11.672], [10.376, 4.321, 13.038], [8.94, 2.442, 7.064], [2.239, 0.499, 6.349], [9.228, 8.556, 7.006], [8.087, 7.658, 6.237], [5.133, 6.892, 8.63], [8.111, 5.044, 6.639], [3.501, 2.99, 6.201], [4.367, 2.756, 9.234], [4.866, 2.257, 6.691], [10.468, 2.793, 10.699], [2.849, 6.98, 5.844], [7.878, 2.296, 10.783], [3.508, 9.333, 8.524], [3.264, 0.193, 7.63], [6.653, 6.576, 8.181], [2.259, 8.384, 8.061], [7.344, 7.887, 10.859], [3.452, 2.924, 12.2], [2.955, 7.149, 18.282], [3.451, 9.388, 11.64], [0.204, 7.961, 6.549], [2.495, 4.286, 10.068], [5.655, 1.33, 11.393], [3.653, 5.541, 12.161], [4.885, 8.592, 11.927], [0.285, 9.331, 13.455], [8.663, 4.085, 9.175], [6.902, 1.094, 10.333], [2.005, 8.487, 11.699], [9.114, 4.42, 11.932], [5.124, 2.655, 12.26], [1.948, 1.776, 9.479], [0.158, 2.916, 13.75], [9.102, 10.183, 6.754], [2.8, 1.732, 5.418], [9.939, 0.973, 8.983], [10.307, 8.026, 23.155], [5.011, 10.264, 19.977], [1.478, 0.529, 15.983], [6.807, 2.778, 23.157], [1.462, 5.297, 19.712], [1.56, 4.071, 23.529], [3.307, 1.303, 21.768], [3.792, 4.683, 17.687], [10.305, 9.277, 21.571], [3.307, 2.776, 23.155], [3.745, 9.003, 16.143], [10.243, 9.017, 19.491], [6.995, 10.152, 17.853], [8.708, 6.305, 17.986], [8.557, 1.632, 23.582], [3.307, 6.554, 21.77], [6.808, 6.553, 21.769], [8.555, 9.321, 23.529], [8.557, 5.44, 22.056], [3.128, 9.851, 17.841], [10.308, 6.555, 21.766], [1.556, 1.63, 23.58], [1.587, 1.054, 18.002], [8.619, 5.166, 19.902], [2.269, 8.11, 15.187], [10.23, 3.68, 19.365], [3.307, 8.027, 23.156], [5.057, 1.63, 23.581], [8.274, 1.151, 15.837], [8.583, 10.416, 19.928], [10.306, 1.304, 21.769], [5.63, 2.41, 13.761], [7.837, 3.97, 15.149], [5.058, 6.88, 23.581], [6.822, 2.423, 15.561], [6.806, 9.276, 21.573], [10.306, 4.028, 21.575], [5.207, 7.857, 19.307], [6.762, 9.142, 19.531], [8.501, 1.084, 18.077], [6.808, 8.025, 23.156], [1.488, 10.404, 19.805], [9.94, 4.753, 17.649], [5.053, 4.071, 23.53], [8.554, 4.073, 23.531], [5.123, 7.614, 16.481], [6.807, 1.304, 21.769], [10.072, 10.073, 17.815], [8.559, 6.88, 23.582], [5.057, 0.19, 22.056], [8.416, 7.907, 19.268], [1.495, 2.708, 19.563], [3.307, 4.027, 21.571], [3.414, 3.527, 19.272], [6.752, 3.821, 19.4], [1.556, 0.191, 22.054], [6.846, 2.535, 17.552], [5.057, 5.441, 22.057], [5.056, 9.321, 23.53], [8.556, 0.192, 22.056], [6.807, 4.026, 21.573], [8.463, 7.299, 16.241], [3.41, 8.912, 19.568], [1.555, 9.321, 23.527], [0.218, 7.289, 18.171], [8.47, 2.587, 19.526], [3.307, 9.275, 21.572], [10.307, 2.777, 23.157], [4.928, 6.208, 18.043], [1.556, 5.441, 22.057], [1.556, 6.88, 23.581], [10.278, 2.152, 17.772], [7.063, 8.589, 13.518], [6.83, 5.396, 17.912], [5.476, 0.032, 13.408], [5.062, 1.008, 18.056], [5.092, 5.222, 19.918], [1.621, 1.048, 13.843], [9.923, 3.324, 15.878], [3.197, 2.105, 17.828], [1.545, 7.923, 20.116], [5.057, 10.303, 15.525], [7.973, 6.098, 14.396], [0.269, 9.105, 15.842], [5.167, 2.663, 19.657], [6.977, 9.072, 15.841], [1.602, 6.94, 13.523]]}, "structure_after_r2SCAN": {"cell_angstrom": [10.5, 10.5, 29.0], "elements": "O O Si O O O O O O O Si O O O Si Si O O Si Si O O Si Si O O Si O Si Si O Si Si Si Si Si O Si Si O Si O Si O O O O O Si O O O O O O Si O O O O O O O Si O O Si O O O O O Hf O O Hf O O O O O Hf Hf Hf O Hf O O O O Hf O O O Hf O O Hf Hf O O O O O O O Hf O O O Hf Hf Hf O O O O O O O O Hf O O O Hf Hf Hf O Hf O Hf O O Hf O O O O Hf Hf Hf O O O O Na Na O Ca Ca O O O Ca Ca O Ca Ca", "tags": "010111010010110100001001011111000111000000000101000011110111110111111000211212212211112222212211112211211212211121122121221121121222211211221221111111111111111", "positions_angstrom": [[8.918, 8.432, 8.597], [3.18, 0.058, 12.643], [9.775, 1.052, 7.363], [7.779, 10.272, 10.398], [9.794, 8.584, 10.977], [3.461, 9.773, 10.044], [4.837, 8.443, 8.195], [1.232, 4.806, 12.249], [6.283, 1.078, 8.811], [0.777, 1.049, 6.776], [5.112, 5.572, 11.532], [5.702, 6.305, 5.767], [0.643, 0.32, 11.266], [4.982, 6.382, 10.143], [7.134, 6.383, 6.639], [0.444, 9.302, 11.863], [3.78, 4.45, 5.512], [2.109, 9.531, 5.651], [1.842, 8.138, 6.492], [5.511, 2.351, 8.165], [6.09, 6.402, 12.517], [2.535, 3.349, 7.465], [4.111, 5.93, 6.162], [8.951, 3.446, 10.626], [6.579, 3.515, 7.942], [10.091, 5.615, 13.986], [0.509, 1.42, 10.105], [5.607, 4.035, 11.483], [6.291, 8.02, 12.154], [8.428, 8.791, 10.13], [4.159, 5.885, 7.786], [8.142, 3.76, 7.665], [2.794, 3.078, 9.035], [1.268, 6.907, 18.803], [2.617, 4.341, 11.607], [10.302, 4.37, 12.984], [8.94, 2.442, 7.064], [2.239, 0.499, 6.349], [9.228, 8.556, 7.006], [8.087, 7.658, 6.237], [5.133, 6.892, 8.63], [8.111, 5.044, 6.639], [3.501, 2.99, 6.201], [4.367, 2.756, 9.234], [4.866, 2.257, 6.691], [10.431, 2.788, 10.703], [2.849, 6.98, 5.844], [7.833, 2.305, 10.778], [3.508, 9.333, 8.524], [3.264, 0.193, 7.63], [6.653, 6.576, 8.181], [2.259, 8.384, 8.061], [7.223, 7.905, 10.783], [3.34, 2.943, 12.079], [2.68, 7.328, 18.096], [3.337, 9.382, 11.621], [0.204, 7.961, 6.549], [2.454, 4.334, 9.992], [5.592, 1.336, 11.358], [3.586, 5.559, 12.122], [4.754, 8.566, 11.896], [0.152, 9.337, 13.41], [8.663, 4.085, 9.175], [6.868, 1.094, 10.346], [1.908, 8.472, 11.66], [9.048, 4.464, 11.879], [4.996, 2.665, 12.185], [1.941, 1.787, 9.491], [0.064, 2.959, 13.67], [9.102, 10.183, 6.754], [2.8, 1.732, 5.418], [9.939, 0.973, 8.983], [10.003, 8.194, 22.986], [4.716, 10.414, 19.803], [1.136, 0.662, 15.887], [6.502, 2.946, 22.988], [1.179, 5.462, 19.526], [1.255, 4.239, 23.36], [3.002, 1.47, 21.599], [3.456, 4.853, 17.508], [10.001, 9.445, 21.402], [3.003, 2.944, 22.986], [3.547, 9.074, 16.074], [9.944, 9.144, 19.346], [6.701, 10.294, 17.704], [8.429, 6.422, 17.857], [8.253, 1.8, 23.413], [3.002, 6.721, 21.601], [6.504, 6.72, 21.6], [8.251, 9.489, 23.36], [8.253, 5.608, 21.888], [2.866, 10.02, 17.691], [10.004, 6.723, 21.597], [1.252, 1.798, 23.411], [1.311, 1.201, 17.883], [8.332, 5.318, 19.729], [2.072, 8.242, 15.098], [9.938, 3.814, 19.231], [3.003, 8.195, 22.988], [4.752, 1.798, 23.412], [8.051, 1.251, 15.705], [8.284, 10.556, 19.769], [10.002, 1.472, 21.6], [5.424, 2.436, 13.698], [7.687, 4.046, 14.976], [4.753, 7.048, 23.412], [6.637, 2.532, 15.436], [6.502, 9.444, 21.404], [10.002, 4.196, 21.406], [4.917, 8.011, 19.114], [6.463, 9.282, 19.38], [8.222, 1.205, 17.963], [6.504, 8.193, 22.987], [1.19, 10.545, 19.643], [9.655, 4.873, 17.491], [4.748, 4.239, 23.361], [8.249, 4.24, 23.362], [4.944, 7.685, 16.318], [6.503, 1.471, 21.601], [9.752, 10.193, 17.675], [8.255, 7.048, 23.413], [4.752, 0.358, 21.888], [8.122, 8.044, 19.1], [1.212, 2.86, 19.432], [3.002, 4.195, 21.403], [3.115, 3.7, 19.119], [6.462, 3.949, 19.247], [1.251, 0.359, 21.885], [6.582, 2.673, 17.399], [4.752, 5.609, 21.888], [4.752, 9.489, 23.361], [8.251, 0.36, 21.888], [6.502, 4.194, 21.405], [8.262, 7.43, 16.093], [3.127, 9.071, 19.419], [1.251, 9.489, 23.359], [-0.054, 7.441, 17.981], [8.168, 2.729, 19.398], [3.003, 9.443, 21.403], [10.003, 2.944, 22.988], [4.653, 6.327, 17.89], [1.252, 5.609, 21.888], [1.251, 7.048, 23.413], [9.993, 2.278, 17.677], [6.955, 8.691, 13.412], [6.553, 5.518, 17.739], [5.334, 0.068, 13.345], [4.767, 1.169, 17.88], [4.778, 5.37, 19.739], [1.465, 1.071, 13.806], [9.746, 3.387, 15.77], [2.897, 2.278, 17.666], [1.255, 8.063, 19.953], [4.819, 10.369, 15.409], [7.875, 6.171, 14.323], [0.02, 9.149, 15.803], [4.869, 2.82, 19.48], [6.773, 9.172, 15.743], [1.478, 6.953, 13.541]]}, "run_times": ["melt and quench of 2 cells with the learned potential PET-MAD, 64 runs (159 atoms): 2,047 to 5,089 s each on 4 vCPUs (AMD EPYC, Intel Xeon).", "r²SCAN relaxation, 128 runs (159 atoms): 94 to 1,174 s each on 16 vCPUs (AMD EPYC, Intel Xeon).", "HSE06 single point, 4 runs (159 atoms): 416 to 817 s each on 16 vCPUs (AMD EPYC, Intel Xeon)."]}